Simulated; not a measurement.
{"formula": "TlFeS2", "space_group": "C2/m", "property": "electronic permittivity and Born charges", "method": {"name": "HSE06 perturbation theory, with the ions held, on the structure from r²SCAN, in its magnetic order", "program": "dft", "known_error": "In our tests of HSE06 on 15 magnetic insulators, beside four in which it gave no value or didn't finish, the electronic permittivity was typically 6% from the measured one, and no crystal's mean error was much over 10%, except in two compounds of Eu, whose values were 20 and 51% too high."}, "notes": ["The indices and the reflectance, at normal incidence, hold well below the gap and above the vibrations, and the polarisability is by Clausius and Mossotti's relation. A single permittivity is a mean over directions, and the single index and the reflectance follow from the mean electronic permittivity. The principal indices are listed lowest first, and the birefringence is their spread.", "Tensors have x along a and y in the plane of a and b, and a Born tensor is that of the atom at its site's listed position, with a row for each direction of the field. An element's sites are numbered in the structure's order.", "The structure's stability wasn't tested in HSE06.", "The values leave out spin–orbit coupling.", "The remaining notes are on the crystal's structure and ground state.", "r²SCAN can choose the wrong magnetic order, or give one to a crystal that really has none."], "caution": "Some of these results are doubtful; see the notes after them.", "structure": {"cell": {"a": 11.929, "b": 5.364, "c": 6.953, "beta": 118.03}, "sites": [["Tl", "4i", 0.1777, 0, 0.6458], ["Fe", "4g", 0, 0.2498, 0], ["S", "4i", 0.166, 0, 0.0832], ["S", "4i", 0.4619, 0, 0.7215]], "relaxed_in": "r²SCAN", "starting_structure": "a measured one from the Crystallography Open Database"}, "values": {"electronic_permittivity": 6.74, "refractive_index": 2.6, "principal_refractive_indices": [2.439, 2.518, 2.815], "birefringence": 0.376, "reflectance_below_the_gap": 0.197, "electronic_polarisability_Å3_per_formula_unit": 15.4, "electronic_permittivity_tensor": [[6.16, 0, 0.19], [0, 7.93, 0], [0.19, 0, 6.13]], "born_charges_e": [{"site": "Tl", "mean": 2.07, "tensor": [[2.19, 0, -0.16], [0, 1.85, 0], [0.04, 0, 2.17]]}, {"site": "Fe", "mean": 1.75, "tensor": [[1.19, 0, 0.48], [0, 2.84, 0], [-0.04, 0, 1.23]]}, {"site": "S1", "mean": -1.97, "tensor": [[-2.34, 0, -0.14], [0, -2.38, 0], [-0.19, 0, -1.17]]}, {"site": "S2", "mean": -1.85, "tensor": [[-1.04, 0, -0.18], [0, -2.3, 0], [0.19, 0, -2.22]]}]}, "ground_state": {"method": "r²SCAN", "program": "dft", "energy_above_hull_meV_per_atom": 0, "magnetic_order": "antiferromagnetic"}, "notes_on_the_results": {"notes": ["Where the gap without exact exchange is narrow or closed, as it is here, HSE06's electronic permittivity can be far off.", "The remaining notes are on the crystal's structure and ground state.", "Without a U, the gap in r²SCAN of a compound with moments on an open d shell can be several times too narrow."]}, "run_times": {"this_property": ["HSE06 single point (16 atoms, 25 k-points, spin-polarised): 45 s on 16 vCPUs (Intel Xeon).", "HSE06 DFPT permittivity and Born charges with their ground state (16 atoms, 25 k-points, further k-points of its own for the field's response, spin-polarised): 10 min on 32 vCPUs (Intel Xeon).", "Together these used 5.6 vCPU-hours."]}}